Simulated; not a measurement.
{"formula": "Co4Ni3Pt", "space_group": "Pmma", "property": "magnetic ground state among collinear orders", "method": {"name": "r²SCAN", "program": "dft", "known_error": "On metals of V to Ni other than oxides and halides in our tests, it told rightly whether a magnet has a net moment or is an antiferromagnet in 82 of 96, made strong magnets' net moments 14% too large on average, and gave moments to 13 of 22 that have no magnetic order. Its competing phases and elements may have used any of our builds. Put on one zero, their energies agreed within 0.13 meV per atom in nine of ten, but about one magnetic run in fifty ended in another state."}, "notes": ["The moments are spins alone, and a site's is that within a sphere whose radius is about 0.4 of its atom's shortest bond.", "A label such as Co1 counts that element's sites, in the structure's order.", "The values with spin–orbit coupling rest on a further run, with no atom moved and the spins started along c. All the others leave it out.", "Moments that are too large can reverse the polarisation's sign, as they do in iron.", "r²SCAN puts the magnetic metals Cr, Fe and Co too low in energy beside many of their compounds, so one that has been made can seem unstable, most of all where that element is among its competing phases.", "In our tests r²SCAN made most magnetic metals' net moments too large, a few by over half. A weak moment can be several times too large, and even a large one may not be real."], "caution": "Some of these results are doubtful; see the notes after them.", "structure": {"cell": {"a": 8.193, "b": 4.999, "c": 4.441}, "sites": [["Co", "4g", 0, 0.24, 0], ["Co", "4k", 0.25, 0.2402, 0.3111], ["Ni", "2c", 0, 0, 0.5], ["Ni", "2e", 0.25, 0, 0.8136], ["Ni", "2f", 0.25, 0.5, 0.8333], ["Pt", "2d", 0, 0.5, 0.5]], "relaxed_in": "r²SCAN", "starting_structure": "a calculated one from the Alexandria database"}, "values": {"magnetic_order": "ferromagnetic", "kind_of_order_is_decided_in_this_method": true, "net_moment_μB_per_formula_unit": 10.35, "magnetisation_T": 1.33, "site_moments_μB": {"Co1": 2.07, "Co2": 2.07, "Ni1": 0.81, "Ni2": 0.83, "Ni3": 0.81, "Pt": 0.38}, "spin_polarisation_at_fermi_level_percent": -59, "with_spin_orbit": {"sizes_of_spin_moments_μB": {"Co": 2.05, "Ni": 0.81, "Pt": 0.37}, "net_spin_moment_μB_per_formula_unit": 10.23}, "without_it_on_the_same_k_points": {"sizes_of_spin_moments_μB": {"Co": 2.06, "Ni": 0.81, "Pt": 0.37}, "net_spin_moment_μB_per_formula_unit": 10.25}, "list_of_orders": [{"order": "parallel spins", "energy_meV_per_magnetic_atom": 0}, {"order": "spins opposed in none of the Co1–Co1 pairs at 2.40 Å, none of the Co1–Co2 pairs at 2.47 Å and all of the Co2–Ni2 pairs at 2.54 Å (0.6 μB on only 2/3 of the Ni)", "energy_meV_per_magnetic_atom": 100}, {"order": "spins opposed in none of the Co1–Co1 pairs at 2.40 Å, half of the Co1–Co2 pairs at 2.47 Å, half of the Ni1–Ni2 pairs at 2.48 Å and none of the Co2–Ni2 pairs at 2.54 Å (0.6 μB on Ni)", "energy_meV_per_magnetic_atom": 141}, {"order": "spins opposed in all of the Co1–Co1 pairs at 2.40 Å and none of the Co1–Co2 pairs at 2.47 Å (no moment on Ni)", "energy_meV_per_magnetic_atom": 190}]}, "ground_state": {"method": "r²SCAN", "program": "dft", "energy_above_hull_meV_per_atom": 27}, "notes_on_the_results": {"notes": ["By their coarse meshes of k-points, the list's energies can be several meV off.", "The polarisation is averaged over about 0.1 eV, and is negative since it favours the minority spin.", "This is the lowest state found from 44 collinear starts. The list's distances and energies, per Co or Ni atom, are from rougher runs with fewer k-points, on the structure relaxed from parallel spins. With the two compared states relaxed and with the full k-points, the best other state lies 94 meV per Co or Ni atom higher. The list leaves out further states, from +154 up."]}}